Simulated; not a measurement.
{"formula": "Ba2RhP", "space_group": "Amm2", "property": "optical response and colour of a metal", "method": {"name": "r²SCAN+rVV10", "program": "dft", "known_error": "In our tests on 21 metals, its reflectance near 633 nm missed the measured one by 4 percentage points in the median, but by 19 to 28 in copper, TiN and AuAl₂, and in an earlier test by 38 in VN."}, "notes": ["The spectrum is that of independent particles, without local fields or spin–orbit coupling. The free electrons' damping isn't calculated, but taken as 0.1 eV. The transitions between bands are smeared by 0.1 eV, and their lifetimes, which would smooth peaks and dips, are left out.", "A reflectance is a flat surface's at normal incidence, and the colour is that of its mirror reflection in daylight. They and ε are means over polarisations. The film is free-standing and has that mean ε, and the sunlight is AM1.5G. The sphere is far smaller than the wavelength, and a value for a range is a mean over photon energy. The dip is the lowest clear local minimum from 390 to 750 nm, and its place is only rough."], "caution": "Some of these results are doubtful; see the notes after them.", "values": {"unscreened_plasma_energy_of_free_electrons_eV": null, "polarisation_of_plasmon_and_onset": "none, as they are those of the mean ε", "lowest_plasmon_eV": null, "interband_onset_eV": null, "reflectance_percent": {"450 nm": 44, "550 nm": 41, "633 nm": 42, "650 nm": 44}, "permittivity_at_633_nm": {"ε1": 6.4, "ε2": 13}, "dip_in_reflectance": {"wavelength_nm": 570, "reflectance_percent": 40}, "interband_ε2": {"0.5 eV": 13, "0.75 eV": 7.4, "1 eV": 5.7, "1.25 eV": 9.7, "1.5 eV": 19, "2 eV": 13, "3 eV": 9.5, "5 eV": 7.5}, "colour_CIELAB": {"L*": 71, "a*": -2, "b*": -3, "C*": 3}, "sunlight_absorbed_by_an_opaque_piece_percent": 56, "daylight_through_a_10_nm_film_percent": 31, "width_of_hyperbolic_range_eV": 0.0, "absorption_of_a_small_sphere_in_water_um2_per_um3": {"400 to 700 nm": 17, "700 to 1350 nm": 3.4}, "mean_interband_ε2_from_800_to_2500_nm": 10}, "structure": {"cell": {"a": 4.528, "b": 4.793, "c": 10.424}, "sites": [["Ba", "2a", 0, 0, 0], ["Ba", "2b", 0.5, 0, 0.2962], ["Rh", "2a", 0, 0, 0.6822], ["P", "2b", 0.5, 0, 0.6063]], "relaxed_in": "r²SCAN+rVV10", "starting_structure": "a calculated one from the Alexandria database"}, "ground_state": {"method": "r²SCAN+rVV10", "program": "dft", "energy_above_hull_meV_per_atom": 36, "magnetic_order": "none"}, "notes_on_the_results": {"notes": ["In this method it is a semimetal, whose few free carriers depend on how the Fermi level is smeared. Their plasma energy comes out about 1.3 eV (2.0 along a, 0.9 along b and 0.8 along c), which is too rough to count as a value, and the plasmon gets none either.", "Up to 8 eV, the mean ε₂ of the transitions between bands has local peaks of 21 at 1.6 eV, 16 at 2.4 eV and 7.4 at 5.0 eV. It is already over 1 at 0.3 eV, the lowest energy that is looked at, so no onset is given.", "At 633 nm, depending on the polarisation, it reflects 38% along a, 41% along b and 47% along c, a contrast of 9 points.", "The absorption of a small sphere of it in water has no strong, clear peak between 0.5 and 5 eV, but rises to 57 μm² per μm³ by 5 eV. The sphere's plasmon needs ε₁ near −3.5 and a small ε₂.", "From 4.29 eV to 5.20 eV, ε₁ is negative for one polarisation and positive for another, and that is the widest of several such stretches. But to count as hyperbolic it has to be larger in size than ε₂ in both, and no such range is 0.05 eV wide. Within that stretch it comes nearest at 4.68 eV, where ε is −0.73 + 6.1i along a, 3.0 + 5.4i along b and 1.8 + 5.4i along c."]}, "run_times": {"this_property": ["r²SCAN+rVV10 single point with independent-particle optics (4 atoms, 504 k-points, 252-point k-mesh for the optics, 69 bands, k·p interpolation between the k-points): 72 s on 4 vCPUs (Intel Xeon)."]}}